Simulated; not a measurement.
{"formula": "Zr2Pt2Au", "space_group": "P4/mbm", "property": "Mössbauer parameters", "of": {"nucleus": "197Au"}, "method": {"name": "r²SCAN", "program": "dft", "known_error": "Those of linear gold(I) were 11 to 38% too small, and those of square-planar gold(III) up to 1.9 mm/s off, most of all where the measured one is near zero."}, "notes": ["Spin–orbit coupling is left out, which can move the gradients at and beside Pt and Au. In our tests it moved some heavy elements' by next to nothing, and Bi's in Bi₂Se₃ by over half."], "structure": {"cell": {"a": 7.493, "c": 3.355}, "sites": [["Zr", "4g", 0.1707, 0.6707, 0], ["Pt", "4h", 0.3695, 0.8695, 0.5], ["Au", "2b", 0, 0, 0.5]], "relaxed_in": "r²SCAN", "starting_structure": "a calculated one from the Alexandria database"}, "values": {"sites": {"Au": {"isomer_shift_mm_per_s": null, "quadrupole_splitting_mm_per_s": 2.47, "Vzz_1e21_V_per_m2": 23.3, "asymmetry": 0, "Vzz_axis": "along c"}}}, "ground_state": {"method": "r²SCAN", "program": "dft", "energy_above_hull_meV_per_atom": 81, "magnetic_order": "none"}, "notes_on_the_results": {"notes": ["The parameters are for atoms at rest. Velocities are for the γ ray of 77.3 keV. The splitting has the sign of eQVzz, for the ground level's tabulated quadrupole moment Q of +547 mb (Stone, IAEA, INDC(NDS)-0833, 2021).", "At Au the isomer shift comes out as +2.20 mm/s.", "By Löwdin's projections in the DFT code, Au's d orbitals hold 9.64 electrons, and dxy + dx²−y² − (dxz + dyz)/2 − dz² is −0.05, with z along the axis of Vzz. These counts move charge from anions to cations, so they compare only between sites with like neighbours, and to about 0.03 electron. A positive imbalance makes Vzz more positive, but uneven p orbitals, which aren't counted, often outweigh it.", "The isomer shift is against a source in Pt, from the density at the nucleus by a straight line that is fitted to the measured shifts of 12 sites. It misses those by nearly a fifth of their range, so the shift isn't given as a value."]}, "run_times": {"this_property": ["r²SCAN single point with electric field gradients (10 atoms, 2,106 k-points): 1.8 min on 4 vCPUs (Intel Xeon).", "r²SCAN single point with electric field gradients on a coarser k-mesh as a check (10 atoms, 980 k-points): 69 s on 4 vCPUs (Intel Xeon).", "r²SCAN single point (10 atoms, 450 k-points): 26 s on 4 vCPUs (AMD EPYC).", "Together these used 14 vCPU-minutes."]}}